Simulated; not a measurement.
{"formula": "Sc2Cr3Ge4", "space_group": "P2_1/c", "property": "magnetic ground state among collinear orders", "method": {"name": "r²SCAN", "program": "dft", "known_error": "On metals of V to Ni other than oxides and halides in our tests, it told rightly whether a magnet has a net moment or is an antiferromagnet in 82 of 96, made strong magnets' net moments 14% too large on average, and gave moments to 13 of 22 that have no magnetic order. Its competing phases and elements may have used any of our builds. Put on one zero, their energies agreed within 0.13 meV per atom in nine of ten, but about one magnetic run in fifty ended in another state."}, "notes": ["The moments are spins alone, and a site's is that within a sphere whose radius is about 0.4 of its atom's shortest bond.", "A label such as Cr1 counts that element's sites, in the structure's order.", "Plain r²SCAN's moments in the antiferromagnetic metals that we tested were about right where the measured ones are large, but 1 to 2 μB too high where those are about 2 μB or less. Plain r²SCAN also gives moments, small or large, to many metals that have no magnetic order.", "r²SCAN's large moments on Cr made several metals' volumes over 5% too large in our tests."], "caution": "Some of these results are doubtful; see the notes after them.", "values": {"magnetic_order": "antiferromagnetic", "kind_of_order_is_decided_in_this_method": false, "net_moment_μB_per_formula_unit": 0.0, "site_moments_μB": {"Cr1": [2.99, -2.99], "Cr2": [2.92, -2.92, 2.88, -2.88], "Ge1": [0.03, -0.03], "Ge2": [0.06, -0.06, 0.0]}, "list_of_orders": [{"order": "the ground state's order (spins opposed in half of the Cr1–Cr2 pairs at 2.99 Å, half at 3.07 Å and all of the Cr2–Cr2 pairs at 4.40 Å)", "energy_meV_per_magnetic_atom": -167}, {"order": "spins opposed in all of the Cr1–Cr2 pairs at 2.99 Å, all at 3.07 Å and all of the Cr2–Cr2 pairs at 4.40 Å", "energy_meV_per_magnetic_atom": -154}, {"order": "spins opposed in half of the Cr1–Cr2 pairs at 2.99 Å, all at 3.07 Å and all of the Cr2–Cr2 pairs at 4.40 Å", "energy_meV_per_magnetic_atom": -143}, {"order": "parallel spins", "energy_meV_per_magnetic_atom": 0}]}, "structure": {"cell": {"a": 6.851, "b": 6.864, "c": 6.699, "beta": 109.81}, "sites": [["Sc", "4e", 0.3098, 0.1755, 0.4404], ["Cr", "2a", 0, 0, 0], ["Cr", "4e", 0.2549, 0.6582, 0.2535], ["Ge", "4e", 0.0022, 0.6349, 0.8656], ["Ge", "4e", 0.4134, 0.5461, 0.6479]], "relaxed_in": "r²SCAN", "starting_structure": "a calculated one from the Alexandria database"}, "ground_state": {"method": "r²SCAN", "program": "dft", "energy_above_hull_meV_per_atom": 0}, "notes_on_the_results": {"notes": ["By their coarse meshes of k-points, the list's energies can be several meV off.", "The magnetic order is undecided, since the lowest states are too close to rank with confidence. One of them has a net moment of 3.2 μB per formula unit, and the values are for another. Spins are opposed in half of the Cr1–Cr2 pairs at 2.99 Å and in half at 3.07 Å. The spins form (010) layers 1.1 to 1.3 Å apart, three up and three down.", "This is the lowest state found from 33 collinear starts. The list's distances and energies, per Cr, are from rougher runs with fewer k-points, on one structure close to the final one. With the two compared states relaxed and with the full k-points, this state lies 144 meV per Cr below parallel spins. The list leaves out further states, from −112 up.", "By our own fit to the orders' energies, the couplings compete. So a non-collinear order, which this search leaves out, may be lower.", "In its magnetic order, a distortion shifts atoms by up to 0.09 Å, which is averaged out in the structure that is given."]}}